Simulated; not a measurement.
{"formula": "Te", "space_group": "P3_121", "property": "point defect", "of": {"defect": "As on Te's site"}, "method": {"name": "r²SCAN+rVV10 supercell at one k-point, searched from several starting structures in PBEsol, corrected for its size, and set against HSE06's band edges, with the energies of the states that are stable or nearly so from a larger supercell of 117 atoms", "program": "VASP 6.6.1, with our DFT code for the band edges and the permittivity, and pydefect 0.10.1 for the correction", "known_error": "Twenty-four acceptors' levels were 0.26 eV from measured ones on average, and mostly too deep; formation energies were 0.5 eV off for Schottky and Frenkel pairs, nearly all in halides, and a like calculation of neutral oxygen vacancies was 0.8 eV off; those tests had no larger supercell, with which 21 acceptors' error fell from 0.22 to 0.16 eV."}, "notes": ["Only the nearest neighbours are listed, so longer bonds may be left out.", "The remaining notes are on the crystal's structure and ground state.", "The ground state's two gaps alone don't show whether spin–orbit coupling has inverted the bands.", "With spin–orbit coupling a gap in r²SCAN+rVV10 is usually too narrow, unless the bands are inverted, so it needn't be nearer the real one than the gap without."], "caution": "Some of these results are doubtful; see the notes after them.", "structure": {"cell": {"a": 4.466, "c": 5.949}, "sites": [["Te", "3a", 0.2649, 0, "1/3"]], "relaxed_in": "r²SCAN+rVV10", "starting_structure": "a measured one from the Crystallography Open Database"}, "values": {"host_band_gap_eV": 0.6, "stable_charges": [0, -1], "transition_levels": [{"charges": "0/-1", "above_valence_band_eV": 0.0, "below_conduction_band_eV": 0.6, "kind": "shallow acceptor"}], "formation_energy_with_fermi_level_at_valence_band_top_eV": {"0": 0.56, "-1": 0.56}, "formation_energy_with_fermi_level_in_mid_gap_eV": 0.26, "growth_for_these_energies": {"favours_the_defect": "most", "chemical_potentials_from_elements_at_0_K_eV": {"As": -0.01, "Te": 0.0}, "in_equilibrium_with": ["solid As₂Te₃ from the Materials Project"]}}, "ground_state": {"method": "r²SCAN+rVV10", "program": "our DFT code", "energy_above_hull_meV_per_atom": 0, "magnetic_order": "none"}, "notes_on_the_results": {"notes": ["Charges from +1 to −1 were calculated, in a supercell of 54 atoms whose images lie 13.4 Å apart. There, at one mean-value k-point, away from Γ, VASP relaxed eight defect structures with PBEsol, and then, with r²SCAN+rVV10, the best at each charge that the defect held. A relaxation stops, often at its first step in the second functional, once it is predicted to gain under 4 meV more in the first or 8 meV in the second, and that gain is counted. One that runs out of steps may have up to 50 meV left. The size correction (after Kumagai and Oba) uses a static permittivity of 38 to 54 by axis. Across a direct gap of only 0.34 eV that permittivity may be too large, and so the correction too small.", "Aligned by the mean electrostatic potential, HSE06's valence-band top lies 0.18 eV below r²SCAN+rVV10's, and its conduction-band bottom 0.15 eV above r²SCAN+rVV10's, whose gap is 0.28 eV with the supercell's settings. These values leave out spin–orbit coupling, which narrows the ground state's gap by 0.18 eV. Unless it is said below, a deep level stays put while those edges move, so its depth changes by that edge's shift.", "With r²SCAN+rVV10, VASP also relaxed the states that are stable or nearly so in a larger supercell, of 117 atoms whose images lie 17.2 Å apart, and corrected them likewise. That changed their energies by +0.06 eV at −1. The results include those changes, while the structures and any other state's energy are the first cell's. Counting from the valence-band top, the first cell alone gave (0/−1) shallow, under 0.01 eV from the valence-band top by a hydrogen-like model.", "The level (0/−1) is shallow: no deeper state of its hole was found by a search that began in PBEsol, and a hydrogen-like model with a calculated band mass of 0.28 free-electron masses binds it by under 0.01 eV.", "At a charge of −1, it has 4 Te at 2.64 to 3.21 Å, where Te had 2 Te at 2.85 Å.", "With the Fermi level less than 0.04 eV below the conduction-band bottom its energy is below zero, so it would form until it had pushed the Fermi level back.", "The remaining notes are on the crystal's structure and ground state.", "Learned potentials relaxed some other structures of this formula and put them higher, and DFT didn't calculate them, so one may still be lower.", "In r²SCAN+rVV10, a gap as narrow as this crystal's is often half the real one, or less."]}, "run_times": {"this_property": ["Our DFT code, r²SCAN single point, 2 runs (3 atoms): 4 s (100 k-points) and 4 s (525 k-points) on 4 vCPUs.", "Our DFT code, r²SCAN single point with band energies, 5 runs (3 atoms): from 6 s (288 k-points, bands at 14 k-points) to 12 s (288 k-points, bands at 132 k-points) on 4 vCPUs, summing to 43 s.", "Our DFT code, HSE06 single point with band energies (3 atoms, 144 k-points, bands at 3 k-points): 27 s on 16 vCPUs (AMD EPYC).", "Our DFT code, r²SCAN DFPT Γ-point phonons, permittivity and Born charges with their ground state (3 atoms, 525 k-points, 972-point k-mesh for the density and further k-points of its own for the field's response): 2.9 min on 4 vCPUs (Intel Xeon Platinum 8259CL).", "pydefect, finite-size charge corrections, 8 runs: 2 s each on 4 vCPUs (AMD EPYC), summing to 16 s.", "Its runs, timed or not, include those on the perfect crystal, and any on an element, but not those behind its hull of competing phases."]}}